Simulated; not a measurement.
{"formula": "Y6Ni2S", "space_group": "P2_1/c", "property": "relaxed structure and formation energy", "method": {"name": "r²SCAN", "program": "dft", "known_error": "On alloys and other crystals with few anions or none in our tests, it missed measured formation enthalpies by 0.05 eV per atom and volumes by 1.5% on average. Its competing phases and elements may have used any of our builds. Put on one zero, their energies agreed within 0.13 meV per atom in nine of ten, but about one magnetic run in fifty ended in another state."}, "notes": ["A learned potential took the relaxation's first steps, and DFT finished it. No distortion of lower symmetry was looked for, except any that an order of spins or orbitals brings, so the crystal may be unstable against one.", "The hull is built from a list of measured and predicted phases of these elements, in the same method. Most of those were relaxed by a learned potential and then loosely by DFT, which in a few left the potential's cell as it was.", "In our tests the cohesive energies of 22 transition metals missed by 0.4 eV per atom on average, and a compound carries its elements' errors in proportion.", "The states at the Fermi level are averaged over about 0.1 eV.", "A label such as Y1 counts that element's sites, in the structure's order.", "Our list of phases has no other structure of this formula, so none was compared."], "caution": "Some of these results are doubtful; see the notes after them.", "structure": {"cell": {"a": 6.476, "b": 7.038, "c": 11.697, "beta": 121.06}, "sites": [["Y", "4e", 0.0989, 0.0503, 0.2529], ["Y", "4e", 0.2559, 0.6677, 0.0749], ["Y", "4e", 0.4108, 0.1833, 0.0735], ["Ni", "4e", 0.3177, 0.1109, 0.7657], ["S", "2a", 0, 0, 0]], "relaxed_in": "r²SCAN", "before_relaxation": {"source": "a calculated one from the Alexandria database", "space_group": "P2_1/c", "cell": {"a": 6.459, "b": 7.065, "c": 11.716, "beta": 121.37}, "sites": [["Y", "4e", 0.0985, 0.0452, 0.2529], ["Y", "4e", 0.2556, 0.6692, 0.074], ["Y", "4e", 0.4113, 0.1852, 0.073], ["Ni", "4e", 0.3165, 0.1108, 0.7606], ["S", "2a", 0, 0, 0]]}}, "values": {"formation_energy_eV_per_atom": -0.641, "energy_above_hull_meV_per_atom": 48, "cohesive_energy_eV_per_atom": 4.75, "band_gap_eV": 0.0, "states_at_fermi_level_per_eV_per_atom": 0.86, "unenhanced_sommerfeld_coefficient_mJ_per_K2_per_mol_of_atoms": 2.03, "density_g_per_cm3": 4.97, "volume_Å3_per_atom": 25.37, "magnetic_order": "ferromagnetic", "kind_of_order_is_decided_in_this_method": false, "net_moment_μB_per_formula_unit": 1.3, "dimensions_of_bonding": 3, "is_polar": false, "nearest_neighbours_Å": {"Y–S": 2.67, "Y–Ni": 2.74}, "neighbours": {"Y1": "1 S at 2.71 Å, 2 Ni at 2.74 and 2.83 Å and 12 Y at 3.68 to 3.94 Å", "Y2": "1 S at 2.74 Å, 2 Ni at 2.84 and 2.87 Å and 11 Y at 3.52 to 3.88 Å [1 more Ni at 3.82 Å]", "Y3": "1 S at 2.67 Å, 3 Ni (1 at 2.74, 1 at 2.99 and 1 at 3.37 Å) and 8 Y at 3.52 to 3.77 Å", "Ni": "7 Y (6 at 2.74 to 2.99 and 1 at 3.37 Å)", "S": "6 Y (2 at 2.67, 2 at 2.71 and 2 at 2.74 Å) [SY₆ octahedron]"}, "lowest_mixture_of_other_formulas": [{"formula": "Y3Ni", "space_group": "Pnma", "share_of_atoms": 0.667, "formation_energy_eV_per_atom": -0.206, "structure_is_from": "the Materials Project"}, {"formula": "Y6NiS5", "space_group": "C2/m", "share_of_atoms": 0.267, "formation_energy_eV_per_atom": -1.974, "structure_is_from": "Alexandria"}, {"formula": "YNi", "space_group": "Pnma", "share_of_atoms": 0.067, "formation_energy_eV_per_atom": -0.374, "structure_is_from": "the Materials Project"}], "energy_above_that_mixture_meV_per_atom": 48}, "notes_on_the_results": {"notes": ["The formation energy is relative to hcp Y (ferromagnetic in r²SCAN, unlike the real metal; the moments lower that metal by about 40 meV per Y atom), ferromagnetic fcc Ni and orthorhombic S₈.", "The relaxed crystal is itself among the listed phases, one from Alexandria.", "The magnetic order is undecided, since a rougher run with opposed spins, which are slight within the atomic spheres, ended near or below parallel spins and wasn't followed up. DFT often gives a metal weak moments that the real one lacks, so this one's may not be real."]}, "run_times": {"relaxation_and_ground_state": ["The learned potential PET-OMat, first guess at the structure, which DFT may not use (18 atoms): 10 s on 4 vCPUs (AMD EPYC).", "r²SCAN single point (18 atoms, 24 k-points, spin-polarised): 1.7 min on 4 vCPUs (Intel Xeon).", "r²SCAN single point, 13 runs (18 atoms): from 12 s (96 k-points, light settings) to 4.0 min (216 k-points, spin-polarised) on 16 vCPUs (Intel Xeon), summing to 19 min.", "r²SCAN relaxation, 2 runs (18 atoms, 90 k-points): 59 s (5 steps) and 2.5 min (spin-polarised, 6 steps) on 16 vCPUs (Intel Xeon).", "r²SCAN single point with band energies (18 atoms, 216 k-points, bands at 164 k-points, spin-polarised): 3.0 min on 16 vCPUs (Intel Xeon).", "Together these used 6.8 vCPU-hours."]}}